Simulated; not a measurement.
{"formula": "Cs2Mn3Te4", "space_group": "Ibam", "property": "lattice thermal conductivity", "of": {"temperature_K": 600}, "method": {"name": "the phonons' Boltzmann equation with three-phonon, four-phonon and isotope scattering but none by spins, and wave-like tunnelling between branches, on forces from r²SCAN+rVV10", "program": "The DFT code, phono3py 4.13 and FourPhonon 1.3, with our own scripts for the force constants", "known_error": "In our tests near 300 K, some in PBEsol, crystals that were too anharmonic for this method or had imaginary modes came out at 0.3 to 4 times the measured value."}, "notes": ["The forces are those of the antiferromagnetic state that was calculated, at 0 K. Heat that the spins carry is left out, and so is their scattering of phonons. That scattering would lower the lattice's part, above all where the spins are disordered. In our test at 300 K, MnF₂, MnO and MnTe, and NiO and Fe₂O₃ with a U, came out at 0.7 to 1.4 times their measured conductivities, but Cr₂O₃ at 3.4 times.", "An element's sites are numbered in the order in which the structure lists them.", "Wavevectors q are in the reciprocal axes of the conventional cell.", "The values leave out spin–orbit coupling.", "The remaining notes are on the crystal's structure and ground state.", "Without a U, the gap in r²SCAN+rVV10 of a compound with moments on an open d shell can be several times too narrow.", "With spin–orbit coupling a gap in r²SCAN+rVV10 is usually too narrow, so it needn't be nearer the real one than the gap without.", "r²SCAN+rVV10 can choose the wrong magnetic order, or give one to a crystal that really has none."], "caution": "Some of these results are doubtful; see the notes after them.", "values": {"conductivity_W_per_m_K": null}, "structure": {"cell": {"a": 6.39, "b": 12.702, "c": 15.402}, "sites": [["Cs", "8j", 0.2381, 0.3772, 0], ["Mn", "4a", 0, 0, 0.25], ["Mn", "8g", 0, 0.2552, 0.25], ["Te", "16k", 0.2376, 0.1286, 0.148]], "relaxed_in": "r²SCAN+rVV10", "starting_structure": "a measured one from the Crystallography Open Database"}, "ground_state": {"method": "r²SCAN+rVV10", "program": "dft", "energy_above_hull_meV_per_atom": 0, "magnetic_order": "antiferromagnetic"}, "notes_on_the_results": {"notes": ["The conductivity isn't settled, since in displacements as large as thermal motion's at 600 K the cubic forces are 35.0% of the harmonic ones, and we trust force constants of the lattice at rest only up to 30%. Its phonons' widths are on average 4.4% of their frequencies. The fitted force constants give no imaginary phonon.", "The solution itself came to 0.54 W/(m K), as a mean over directions. That and the figures below may be far off, and count as no values. In our tests, crystals that were too anharmonic mostly came out at 0.4 to 0.9 times their measured conductivities, but CuI at 4 times. The force constants were fitted to the forces in 78 randomly displaced supercells, with Born charges found by perturbation theory with PBEsol+U, on the crystal as relaxed in that, with a U of 3.9 eV on Mn.", "By direction, the solution came to 0.59 W/(m K) along a, 0.56 along b and 0.47 along c.", "The heat capacity is 1.18 MJ/(m³ K). In displacements as large as classical thermal motion's, the cubic forces are 35% of the harmonic ones. The strongest bonds set that figure, which says little of a loosely held atom. Over all the modes, most of which carry little heat, the phonons' widths are on average 4.4% of their frequencies, and would be 2.5% without four-phonon scattering. Four-phonon collisions make 22% of the scattering of those that carry the heat.", "Half of the heat is carried by phonons below 28 cm⁻¹, and nine tenths below 63, in a spectrum that reaches 220 and whose widest gap runs from 129 to 161. Half is carried by free paths of over 8.0 nm, in modes that hold 1.6% of the heat capacity. Half is carried by phonons that are faster than 1.3 km/s, and half by those that live longer than 5.7 ps. These medians follow whichever modes still carry the heat, so more scattering can raise them.", "By frequency, in steps of 20 cm⁻¹ from zero, the shares of the heat are 28, 46, 15, 4, 2 and 2%, with 4% above 120. By branch, counted from the lowest at each wavevector, the first 6 carry 28, 15, 21, 8, 4 and 2%, and the other 48 together 22%.", "These are the 8 modes with the largest shares of the heat on this mesh of 450 wavevectors, each with its number of equivalent wavevectors, its frequency, speed and lifetime, and their joint share: branch 3 at q = (0, 0, 1/5), ×2, 11 cm⁻¹, 2.5 km/s, 36 ps, 2.4%; branch 1 at q = (0, 1/5, 0), ×2, 9 cm⁻¹, 1.6 km/s, 65 ps, 2.3%; branch 3 at q = (1/9, 1/5, 0), ×4, 22 cm⁻¹, 2.6 km/s, 14 ps, 2.2%; branch 1 at q = (1/9, 0, 0), ×2, 10 cm⁻¹, 1.6 km/s, 48 ps, 1.9%; branch 1 at q = (1/9, 1/5, 2/5), ×8, 16 cm⁻¹, 1.3 km/s, 33 ps, 1.9%; branch 3 at q = (0, 1/5, 0), ×2, 15 cm⁻¹, 2.8 km/s, 18 ps, 1.8%; branch 3 at q = (1/9, 1/5, 1/5), ×8, 25 cm⁻¹, 2.6 km/s, 6.1 ps, 1.8%; branch 1 at q = (0, 1/5, 1/5), ×4, 10 cm⁻¹, 1.4 km/s, 37 ps, 1.6%. The modes nearest Γ also stand for the longer waves that the mesh misses, so their shares, and those of the lowest frequencies, depend on the mesh. The four-phonon rates are sampled at random, so the lifetime and share of a mode that is scattered mostly that way can be far off.", "It would be 29% higher without four-phonon scattering, the same with one isotope of each element, and the same by relaxation times, which treat every collision as resisting the flow. Tunnelling between modes gives 24% of it, or 0.13 W/(m K), which is left out of the shares of the heat above. Our own correction for the longest sound waves, which phono3py's mesh samples poorly, gives 8% of the conductivity. In grains of 100 nm, whose walls scatter every phonon, it is 0.48 W/(m K), or 89% as much. That includes 0.13 W/(m K) of tunnelling, which was calculated again with the walls' scattering added to the modes' widths. Of the heat in those grains, tunnelling aside, half is carried below 31 cm⁻¹ and nine tenths below 68, and the lowest three branches carry 58%. With tunnelling, the conductivity within such a grain is 0.53 W/(m K) along a, 0.50 along b and 0.43 along c. Tunnelling isn't calculated again for the mean values without four-phonon scattering and with one isotope of each element, but is held at 0.13 W/(m K).", "By the fitted force constants, the lowest optical mode at Γ is 38 cm⁻¹, with 63% of its kinetic energy on Te and 28% on Cs; and the lowest mode of the waves that double the cell, at q = (0, 1/2, 1/2), is 23 cm⁻¹, with 54% of its kinetic energy on Te, 31% on Cs and 15% on Mn (10% on Mn2). Under 40 cm⁻¹ the fit can be off by tens of cm⁻¹, and can hide a weak instability. A mode can be low because its atoms are heavy, so these shares needn't show which atom is held most loosely.", "At 600 K its phonons are strongly damped. Heat then also shifts their frequencies, which is left out, and can change the value by a third or more.", "A separate calculation of its harmonic spectrum, by frozen waves, found no imaginary mode at its own wavevectors."]}, "run_times": {"this_property": ["Drawing of randomly displaced supercells: 1 s on 4 vCPUs (AMD EPYC).", "r²SCAN+rVV10 single point, 82 runs (spin-polarised): from 27 s (54 atoms, 4 k-points) to 2.1 min (90 atoms, 2×2×2 k-mesh) on 16 vCPUs, summing to 82 min.", "PBEsol+U single point (18 atoms, 24 k-points, spin-polarised): 31 s on 4 vCPUs (AMD EPYC).", "PBEsol+U relaxation, 3 runs (18 atoms, spin-polarised): from 22 s (24 k-points, 5 steps) to 29 s (72 k-points, 2 steps) on 16 vCPUs (AMD EPYC), summing to 73 s.", "PBEsol+U single point with band energies, 2 runs (18 atoms, 72 k-points, spin-polarised): 40 s (bands at 23 k-points) and 71 s (bands at 58 k-points) on 16 vCPUs (AMD EPYC).", "PBEsol+U DFPT permittivity and Born charges with their ground state (18 atoms, 45 k-points, further k-points of its own for the field's response, spin-polarised): 2.3 min on 16 vCPUs (AMD EPYC).", "phono3py and FourPhonon, phonon Boltzmann transport with three-phonon scattering and randomly sampled four-phonon processes, after a fit of force constants to given forces (18 atoms, 450 three-phonon q-points): 4.1 min on 16 vCPUs (AMD EPYC).", "Together these used 24 vCPU-hours."]}}